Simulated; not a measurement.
{"formula": "Fe6Si", "space_group": "R-3m", "property": "magnetic moments under pressure", "method": {"name": "r²SCAN, from cells of slightly less and more volume with the shape and atoms relaxed, at 0 K", "program": "dft", "known_error": "In our tests of r²SCAN on three strongly magnetic metals, the net moment's fall with pressure was within 12% of the measured one in two of them, but three times too small in YFe₂, and in 29 crystals whose d ln m/d ln V was 1 or more, another meta-GGA found no magnetic order in half, and typically differed by a factor of two in the rest."}, "notes": ["The remaining notes are on the crystal's structure and ground state.", "r²SCAN puts the magnetic metals Cr, Fe and Co too low in energy beside many of their compounds, so one that has been made can seem unstable, most of all where that element is among its competing phases.", "r²SCAN can give a metal moments that are too large, or that the real one lacks, and can choose the wrong order."], "structure": {"cell": {"a": 4.026, "c": 17.177}, "sites": [["Fe", "6c", 0, 0, 0.1437], ["Fe", "6c", 0, 0, 0.285], ["Fe", "6c", 0, 0, 0.4267], ["Si", "3a", 0, 0, 0]], "relaxed_in": "r²SCAN", "starting_structure": "a guess, made by putting other elements into another crystal's structure, and relaxing or resizing it with learned potentials"}, "values": {"log_moment_slope_with_log_volume": 0.81, "hydrostatic_bulk_modulus_GPa": 168}, "ground_state": {"method": "r²SCAN", "program": "dft", "energy_above_hull_meV_per_atom": 3, "magnetic_order": "ferromagnetic"}, "notes_on_the_results": {"notes": ["With 2% less and more volume (steps of 0.02 in ln V), and the shape and atoms relaxed, in the same magnetic order, the pressure changes by +3.56 and −3.14 GPa, which is a bulk modulus of 168 GPa. Each 1% of volume changes a by 0.33% and c by 0.34%.", "The integral of the spin density's size, which is 2.37 μB per atom, changes by −1.58% when squeezed and by +1.66% when stretched, so d ln m/d ln V is 0.81. The net moment changes by −0.225 and +0.245 μB per formula unit."]}, "run_times": {"this_property": ["r²SCAN relaxation in a fixed cell, 7 runs (7 atoms, 1,323 k-points, spin-polarised): from 10 s (1 step) to 16 s (4 steps) on 16 vCPUs (AMD EPYC), summing to 92 s."]}}